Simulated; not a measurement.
{"what": "The least recoil energy that knocks SiF off a surface, as in sputtering and in the ion step of plasma atomic layer etching", "surface": "bare Si(100), with buckled dimers (p(2×2)), then modified (added HF: 1 in the cell, or 0.8 per nm²)", "kick": "It's given to the group SiF, led by its Si, along the outward normal. All its atoms get the same velocity, whereas a real collision usually hits one. Of a recoil of the Si alone, only 60% would be the motion of the group as a whole, so its threshold could be quite different.", "series": "Other records change the material, its ending, the modifier, its coverage, the kicked atoms or the angle.", "method": "Born–Oppenheimer molecular dynamics in plane-wave PAW DFT, with r²SCAN in VASP, a cutoff of 400 eV and no dipole correction. It has a shifted 2×2 mesh, Gaussian smearing of 0.08 eV, whose free energy it follows, and the PAW files F, H and Si.", "search": "The kicked atoms are given one common velocity, and the rest start still, at 0 K. Velocity Verlet moves them on VASP's forces, with no thermostat and a time step that keeps each move under about 0.1 Å. As bonds stretch, the electrons are solved again from spin-polarised starts, and a lower state is taken. A trial near the threshold then goes back to about where that state became the lower. The energy that it still gains is added to the outward motion of the kicked atoms and their ligands. A trial ends once the leading atom has turned back, or has come clear, with whatever it carries, by 2.5 Å more than the covalent radii's sum and at least 4 Å, or by 0.8 Å less once it's over the whole slab and pulled by under 0.2 eV/Å. One that does neither in 1.6 ps or 700 steps, or that nears the slab's next image, counts as not leaving. One that is clear counts as leaving if it has energy to spare. That is its kinetic energy along the normal, less the binding that remains and the numerical drift of the total energy, of which a hot molecule, or one with atoms that weren't kicked, is charged only its rise's share. The binding comes from the slab and the fragment calculated apart, each neutral and as it stands. Kicks are tried until one that takes it off and one that doesn't lie within 6%. That assumes that a stronger kick never does less, which can fail where the atom runs into others or can take them with it. Where that seemed likely, a weaker kick was tried too.", "limits": "This is one site and one direction, and counts only the first flight. What leaves is taken to be neutral, and the electrons stay in their lowest state that was found. Their total spin is free to change, which a real flight may be too quick for, and would then cost more. There are no vibrations, which would spread the threshold, and no spin–orbit coupling, which would lower it for a heavy open-shell atom. It isn't the ion energy at which sputtering begins, since an ion passes on only part of its energy, and that has to be turned outwards.", "check_against_measurements": "Three thresholds in r²SCAN were checked against electron-beam damage. A threshold's largest part is the energy to free an atom, which was checked by 24 elements' cohesive energies, without zero-point or spin–orbit terms. In r²SCAN those are a mean of 0.36 eV (6%) off, and the differences between elements 0.51 eV (25%), of which 94% have the right sign. The three thresholds meet the marks that were set beforehand, but those differences miss theirs, of 20%, so a comparison between elemental solids is rough. Si's own cohesive energy is 4.67 eV, 0.2% over its sublimation enthalpy at 298 K (CODATA, 1989). Its bonds to other elements weren't checked.", "slab": "FH₁₇Si₅₆, over 118 Å². The slab was cut from the bulk crystal, with 7 atomic layers and an H-capped back. The lowest 2 layers and their H are held. Of the surface before its modification: The p(2×2) buckling stands in for the real face's closely related c(4×2). The modified layer is the lowest, in r²SCAN+rVV10 in our DFT code, of those that learned potentials proposed after 4,177 trial structures. A plasma leaves a layer that is less ordered, and often thicker. Its lattice is r²SCAN+rVV10's, from our DFT code. Its free atoms were relaxed in r²SCAN in VASP, to a largest force of 0.04 eV/Å.", "threshold_in_r²SCAN": {"eV": 8.1, "between_eV": [7.883, 8.317], "found": "as the middle of those two kicks, to within 2.7%", "the_Si_leaves_just_above_it_as": "SiF", "ratio_to_the_frozen_removal_energy": 1.31, "note": "After a kick of 7.883 eV, SiF turns back, with any bonds to the slab stretched far or broken. It then still has 0.7 eV of sideways motion, and wasn't followed further, so it might bounce off, and a kick under this threshold remove it in the end."}, "the_kicked_atoms": {"about": "In r²SCAN, before the kick. Bonds are judged by distance, up to 1.25 times the covalent radii's sum, but none is counted between a compound's cations, and only one for an H on a non-metal. Bader's charges scatter by about 0.1 e between like atoms, and divide a bond between the host's own atoms unreliably.", "kicked_mass_Da": 47.1, "depth_of_the_Si_under_the_highest_atom_Å": 1.49, "bonds_to_the_rest_Å": {"Si–Si": [2.36, 2.36, 2.4]}, "bonds_within_the_group_Å": {"Si–F": [1.62]}, "Bader_charges_e": {"the_kicked_Si": 0.84, "the_whole_group": -0.02, "mean_of_the_atoms_that_hold_it": {"Si": 0.17}}, "the_slab's_gap_on_these_k_points_eV": 0.64}, "frozen_removal_energy": {"about": "The energy to take the kicked atoms far away with every atom frozen, theirs and the slab's, as single points on the r²SCAN structure. The slab and the free atoms are each neutral, and each the lowest that a few starting spins led to. The other methods start from r²SCAN's electronic states, and only rVV10 has long-range dispersion. Nothing relaxes, so it's more than a desorption energy.", "eV": {"r²SCAN": 6.2, "r²SCAN+rVV10": 6.36, "PBEsol": 6.1, "RPBE": 5.41, "HSE06": 6.38}, "the_methods": "agree that it costs energy", "spread_eV": 0.96, "spread_%_of_r²SCAN's": 15.6, "moments_in_r²SCAN_μB": {"free SiF": 1, "the slab that is left": 0.01}, "note": "A level of the slab's is partly filled, by the smearing or at only some k-points, so its moment isn't an isolated vacancy's."}, "trials_in_r²SCAN": [{"kick_eV": 7.883, "outcome": "the Si turned back, while still moving fast sideways", "after_fs": 295, "steps_calculated": 197, "highest_rise_of_the_group's_centre_Å": 4.35, "gained_by_changes_of_spin_state_eV": 0.01, "drift_of_the_total_energy_%_of_the_kick": 0.6}, {"kick_eV": 8.317, "outcome": "SiF leaves", "after_fs": 171, "steps_calculated": 114, "highest_rise_of_the_group's_centre_Å": 4.65, "kinetic_energy_along_the_normal_eV": 0.52, "binding_that_remains_eV": 0.16, "spare_eV": 0.34, "gained_by_changes_of_spin_state_eV": 0.03, "drift_of_the_total_energy_%_of_the_kick": 0.4}, {"kick_eV": 8.984, "outcome": "SiF leaves", "after_fs": 124, "steps_calculated": 83, "highest_rise_of_the_group's_centre_Å": 4.37, "kinetic_energy_along_the_normal_eV": 1.38, "binding_that_remains_eV": 0.18, "spare_eV": 1.17, "gained_by_changes_of_spin_state_eV": 0.02, "drift_of_the_total_energy_%_of_the_kick": 0.4}], "the_slowest_flight_that_left": {"about": "In r²SCAN, after the kick of 8.317 eV. The rise, the kinetic energy and the pull are along the normal, for the centre of mass of the kicked atoms with any ligands that hung on them, less any that have broken away. Their moment is that within the PAW spheres, which hold only part of it.", "columns": ["fs", "rise_Å", "kinetic_energy_eV", "the_cell's_potential_energy_eV", "pull_back_eV_per_Å", "moment_μB"], "rows": [[8.8, 0.5, 7.4, 0.9, 3.27, 0.0], [19.3, 1.04, 5.26, 2.8, 4.32, 0.0], [31.3, 1.54, 3.43, 4.43, 2.38, 0.0], [44.8, 2.01, 2.66, 4.99, 1.28, 0.0], [61.3, 2.52, 2.02, 5.33, 1.27, 0.0], [80.8, 3.03, 1.41, 5.92, 1.09, 0.0], [103.3, 3.52, 0.97, 6.36, 0.72, 0.17], [130.3, 4.02, 0.71, 6.57, 0.41, 0.22], [161.8, 4.52, 0.55, 6.74, 0.21, 0.27]], "hardest_pull_eV_per_Å": 4.34, "at_a_rise_of_Å": 0.97, "as_SiF_comes_clear": {"angle_from_the_normal_deg": 43, "kinetic_energy_of_its_sideways_motion_eV": 0.46, "kinetic_energy_of_its_rotation_and_vibration_eV": 0.04, "kinetic_energy_of_the_slab_eV": 0.53, "largest_move_of_an_atom_of_the_slab_Å": 1.35}}, "tests_of_the_method": {"The frozen removal energy in r²SCAN on a Γ-centred 3×3 mesh": {"eV": 6.22, "difference_eV": 0.02, "difference_%": 0.3}, "The frozen removal energy in r²SCAN with harder or semicore PAW files at 600 eV": {"eV": 6.2, "difference_eV": -0.01, "difference_%": -0.1}}, "structure": {"about": "In Å, with atoms counted from 0.", "cell": [[10.872, 0.0, 0.0], [0.0, 10.872, 0.0], [0.0, 0.0, 24.4]], "symbols": ["Si", "Si", "Si", "Si", "Si", "Si", "Si", "Si", "Si", "Si", "Si", "Si", "Si", "Si", "Si", "Si", "H", "H", "H", "H", "H", "H", "H", "H", "H", "H", "H", "H", "H", "H", "H", "H", "Si", "Si", "Si", "Si", "Si", "Si", "Si", "Si", "Si", "Si", "Si", "Si", "Si", "Si", "Si", "Si", "Si", "Si", "Si", "Si", "Si", "Si", "Si", "Si", "Si", "Si", "Si", "Si", "Si", "Si", "Si", "Si", "Si", "Si", "Si", "Si", "Si", "Si", "Si", "Si", "H", "F"], "positions": [[5.436, 5.436, 2.928], [8.154, 8.154, 2.928], [5.436, 0.0, 2.928], [8.154, 2.718, 2.928], [0.0, 5.436, 2.928], [2.718, 8.154, 2.928], [0.0, 0.0, 2.928], [2.718, 2.718, 2.928], [9.513, 6.795, 4.287], [1.359, 9.513, 4.287], [9.513, 1.359, 4.287], [1.359, 4.077, 4.287], [4.077, 6.795, 4.287], [6.795, 9.513, 4.287], [4.077, 1.359, 4.287], [6.795, 4.077, 4.287], [4.622, 4.638, 2.007], [6.25, 6.233, 2.007], [7.356, 7.339, 2.007], [8.951, 8.968, 2.007], [4.644, 10.056, 2.0], [6.227, 0.815, 2.0], [7.338, 1.927, 2.0], [8.969, 3.509, 2.0], [0.791, 6.251, 2.0], [10.08, 4.62, 2.0], [3.533, 8.945, 2.0], [1.903, 7.362, 2.0], [0.814, 0.798, 2.007], [10.057, 10.074, 2.007], [1.92, 1.904, 2.007], [3.515, 3.532, 2.007], [8.109, 5.481, 5.642], [-0.011, 8.164, 5.647], [8.188, -0.04, 5.645], [10.879, 2.711, 5.646], [1.381, 6.784, 6.919], [4.063, 9.526, 6.884], [1.341, 1.377, 7.092], [4.101, 4.069, 7.092], [0.001, 5.434, 8.239], [2.76, 8.139, 8.223], [-0.014, 0.005, 8.487], [2.714, 2.732, 8.486], [3.963, 6.838, 9.761], [6.752, 9.628, 9.762], [4.13, 1.264, 9.71], [6.951, 4.085, 9.775], [2.313, 5.87, 11.19], [4.984, 8.606, 10.942], [3.286, -0.568, 10.933], [6.199, 2.006, 10.49], [13.547, 0.042, 5.638], [5.425, 2.728, 5.647], [13.629, -5.47, 5.645], [16.327, -2.737, 5.639], [6.805, 1.336, 6.92], [9.488, 4.102, 6.906], [6.781, -4.062, 7.106], [9.521, -1.382, 7.093], [5.449, -0.043, 8.223], [8.154, 2.718, 8.239], [5.434, -5.436, 8.517], [8.154, -2.716, 8.517], [9.367, 1.358, 9.767], [12.233, 4.221, 9.768], [9.505, -4.234, 9.774], [12.326, -1.412, 9.708], [7.721, 0.405, 11.192], [10.178, 3.412, 10.505], [8.604, -5.886, 11.229], [11.582, -3.479, 10.492], [5.316, 8.274, 12.357], [2.845, -0.129, 12.427]], "held_atoms": [0, 1, 2, 3, 4, 5, 6, 7, 8, 9, 10, 11, 12, 13, 14, 15, 16, 17, 18, 19, 20, 21, 22, 23, 24, 25, 26, 27, 28, 29, 30, 31], "kicked_atoms": [50, 73], "direction_of_the_kick": [0, 0, 1], "moves_of_over_0.2_Å_by_the_end_of_the_trial_at_8.317_eV": {"Si 41": [0.08, 0.02, 0.34], "Si 44": [0.32, 0.07, 0.36], "Si 45": [-0.08, -0.33, 0.36], "Si 46": [-0.45, -0.28, 0.05], "Si 48": [-0.17, 0.37, -0.54], "Si 49": [0.27, -0.28, 0.81], "Si 50": [0.39, -0.38, 4.87], "Si 51": [-0.55, 0.06, 0.1], "Si 60": [-0.01, -0.05, 0.35], "Si 67": [0.27, 0.42, 0.04], "Si 68": [-0.38, 0.16, -0.56], "Si 71": [-0.07, 0.53, 0.11], "H 72": [0.95, -0.96, -0.08], "F 73": [1.66, -1.76, 4.33]}}, "run_times": ["r²SCAN relaxation in VASP (74 atoms): 359 s on 32 vCPUs (AMD EPYC).", "single point in VASP (r²SCAN), 8 runs (72 to 74 atoms): 64 to 1,101 s each on 32 vCPUs (AMD EPYC, Intel Xeon).", "single points of a free atom or molecule in VASP, in several spin states (r²SCAN), 4 runs (2 atoms): 45 to 96 s each on 16 vCPUs (AMD EPYC, Intel Xeon).", "a leg of a r²SCAN trajectory in VASP, 9 runs (74 atoms): 1,323 to 5,051 s each on 32 vCPUs (AMD EPYC, Intel Xeon).", "single points in VASP (r²SCAN, r²SCAN+rVV10, PBEsol, RPBE), 2 runs (72 to 74 atoms): 142 to 377 s each on 32 vCPUs (AMD EPYC).", "single points of a free atom or molecule in VASP, in several spin states (r²SCAN, r²SCAN+rVV10, PBEsol, RPBE) (2 atoms): 78 s on 16 vCPUs (Intel Xeon).", "r²SCAN single point in VASP, with Bader's charges by critic2 (74 atoms): 83 s on 32 vCPUs (AMD EPYC).", "single points in VASP (r²SCAN, HSE06), 2 runs (72 to 74 atoms): 781 to 785 s each on 32 vCPUs (AMD EPYC, Intel Xeon).", "single points of a free atom or molecule in VASP, in several spin states (r²SCAN, HSE06) (2 atoms): 72 s on 16 vCPUs (AMD EPYC)."]}